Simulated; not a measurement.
{"formula": "InAsTe3", "space_group": "P2_1/m", "property": "Seebeck coefficient against doping and temperature", "of": {"carriers": "holes"}, "method": {"name": "Boltzmann equation at a constant relaxation time, on r²SCAN's bands with spin–orbit coupling and without rVV10", "program": "The DFT code and BoltzTraP2 26.3.1", "known_error": "In our tests on six undoped semimetals at 300 K, it had the wrong sign in four, and missed the measured coefficients by 9 to 177 μV/K. In later tests with the DFT code on ScAs and WSi₂, whose bands overlap by over 1 eV, it had the right signs, and missed their small coefficients by up to 7 μV/K. In our tests on 18 doped crystals with gaps under 1 eV in r²SCAN, it missed 76 measured coefficients by 24 μV/K in the median, and nine in ten by under 100. Our checks add no k-points between the lines that a note describes, so a value can occasionally be off by several times what they show, above all where many bands cross near an edge, as in a supercell."}, "notes": ["Each mass is that of one parabolic band with as many holes and the same conductivity or Seebeck coefficient. Those are of the holes alone, and count the undoped crystal's own among them.", "The values without an axis are for grains of all orientations side by side. In so low a symmetry the axes are the conductivity's principal ones, which are found anew at each doping and temperature.", "While one sign of carrier conducts, the coefficient depends on how the relaxation time changes with energy, and not on its length. The second set of values has scattering in proportion to the density of states, which in doped crystals missed measurements by more, nearly always falling short, and sometimes had the wrong sign. Among undoped semimetals it had the measured sign in CoSi, NbP, NbAs, TaAs and ScAs, but on r²SCAN's bands not in Fe₂VAl.", "Doping only moves the Fermi level in the static crystal's bands, which is crude at 10²¹ per cm³. Phonon drag and polarons are left out, and whether the crystal can be so doped or so heated isn't calculated."], "caution": "Some of these results are doubtful; see the notes after them.", "structure": {"cell": {"a": 7.06, "b": 4.163, "c": 10.237, "beta": 90.63}, "sites": [["In", "2e", 0.086, 0.25, 0.3245], ["As", "2e", 0.4047, 0.25, 0.702], ["Te", "2e", 0.0841, 0.25, 0.8425], ["Te", "2e", 0.4321, 0.25, 0.1567], ["Te", "2e", 0.7456, 0.25, 0.4979]], "relaxed_in": "r²SCAN+rVV10", "starting_structure": "a calculated one from the Alexandria database"}, "values": {"net_doping_per_cm3": [1e+18, 1e+19, 1e+20, 1e+21], "seebeck_coefficient_microvolt_per_K": {"300 K": [15, 35, 120, 69], "600 K": [-29, -19, 67, 113], "900 K": [-67, -62, -16, 124]}, "seebeck_coefficient_with_scattering_by_density_of_states_microvolt_per_K": {"300 K": [-82, -92, -118, -2], "600 K": [-52, -55, -85, -88], "900 K": [-49, -50, -63, -111]}, "seebeck_coefficient_by_axis_microvolt_per_K": {"best conducting": {"300 K": [-22, -7, 119, 87], "600 K": [-51, -44, 35, 122], "900 K": [-75, -72, -34, 121]}, "second": {"300 K": [13, 33, 100, 62], "600 K": [-49, -40, 38, 110], "900 K": [-94, -91, -53, 144]}, "third": {"300 K": [130, 144, 152, 48], "600 K": [87, 102, 169, 99], "900 K": [15, 23, 90, 104]}}, "conductivity_over_relaxation_time_1e18_per_ohm_m_s": {"300 K": [4.1, 4.2, 6.4, 31], "600 K": [8.1, 8.0, 8.2, 26], "900 K": [14, 14, 13, 24]}, "conductivity_over_relaxation_time_by_axis_1e18_per_ohm_m_s": {"best conducting": {"300 K": [6.0, 5.8, 7.1, 38], "600 K": [13, 12, 11, 33], "900 K": [22, 22, 19, 31]}, "second": {"300 K": [4.3, 4.4, 7.0, 33], "600 K": [8.1, 7.9, 7.7, 26], "900 K": [15, 14, 13, 23]}, "third": {"300 K": [2.0, 2.3, 5.0, 22], "600 K": [3.8, 3.9, 5.7, 19], "900 K": [7.1, 7.1, 7.7, 18]}}, "undoped_seebeck_coefficient_microvolt_per_K": {"300 K": 13, "600 K": -30, "900 K": -67}, "undoped_seebeck_coefficient_with_scattering_by_density_of_states_microvolt_per_K": {"300 K": -81, "600 K": -51, "900 K": -49}, "undoped_seebeck_coefficient_by_axis_microvolt_per_K": {"best conducting": {"300 K": -24, "600 K": -52, "900 K": -75}, "second": {"300 K": 10, "600 K": -50, "900 K": -95}, "third": {"300 K": 128, "600 K": 86, "900 K": 14}}, "undoped_conductivity_over_relaxation_time_1e18_per_ohm_m_s": {"300 K": 4.1, "600 K": 8.2, "900 K": 15}, "undoped_conductivity_over_relaxation_time_by_axis_1e18_per_ohm_m_s": {"best conducting": {"300 K": 6.0, "600 K": 13, "900 K": 22}, "second": {"300 K": 4.3, "600 K": 8.1, "900 K": 15}, "third": {"300 K": 2.0, "600 K": 3.8, "900 K": 7.1}}, "undoped_carriers_of_each_sign_per_cm3": {"300 K": 2.2e+19, "600 K": 5.1e+19, "900 K": 1.1e+20}, "fermi_level_below_the_valence_band_top_eV": {"300 K": [-0.02, -0.01, 0.03, 0.14], "600 K": [-0.07, -0.07, -0.02, 0.12], "900 K": [-0.12, -0.12, -0.08, 0.08]}, "conductivity_mass_in_electron_masses": {"300 K": [0.57, 0.57, 0.61, 0.91], "600 K": [0.83, 0.84, 0.86, 1.1], "900 K": [1.1, 1.1, 1.1, 1.3]}, "seebeck_mass_in_electron_masses": {"300 K": [1.8, 1.8, 2.0, 2.4], "600 K": [2.2, 2.2, 2.3, 2.3], "900 K": [2.3, 2.3, 2.3, 2.3]}, "highest_power_factor_over_relaxation_time_1e10_W_per_m_K2_s": {"300 K": 19, "600 K": 33, "900 K": 37}, "doping_at_that_power_factor_per_cm3": {"300 K": 5e+20, "600 K": 9e+20, "900 K": 1e+21}, "seebeck_coefficient_at_that_power_factor_microvolt_per_K": {"300 K": 104, "600 K": 118, "900 K": 124}, "overlap_of_these_bands_eV": 0.08}, "ground_state": {"method": "r²SCAN+rVV10", "program": "dft", "energy_above_hull_meV_per_atom": 25, "magnetic_order": "none"}, "notes_on_the_results": {"notes": ["The undoped crystal's own electrons and holes change the coefficient by 10 μV/K or more up to 10²⁰ per cm³ at 300 K, up to 10²¹ at 600 K and up to 10²¹ at 900 K, and the second set's often at heavier doping and lower temperature too. Those values, of which some even have their sign reversed, hang on the overlap, and on giving electrons and holes the same relaxation time. r²SCAN can close a real gap. HSE06 gives these bands a gap of 0.09 eV.", "The bands have an overlap of 0.08 eV, against an overlap of 0.08 eV without spin–orbit coupling. A narrow gap or an overlap can change much with the method, and these results with it.", "Within 0.3 eV of their top, the valence bands have maxima at a point near k = (0.15, 0.23, −0.39) (4 valleys), at Γ (one valley, 0.06 eV lower), at a point near k = (0.5, 0.14, 0) (2 valleys, 0.07 eV lower), at the zone-boundary point k = (0, 0, 0.5) (one valley, 0.19 eV lower) and further off at other points. Here k is in the reciprocal axes of the conventional cell. Valleys with a barrier of under 15 meV between them count as one. Where two bands cross, the interpolation can make the crossing look like a valley.", "The sums count the calculated bands' states within 1.2 eV of the band edges, with BoltzTraP2's limit on the Fermi function's argument (fd._FD_XMAX) set to 60. For the second set, our script finds the mean squared velocity at each energy in bins of 0.005 meV, on up to eight randomly shifted k-meshes.", "BoltzTraP2 interpolated the bands from 2,022 k-points that symmetry leaves distinct, and misses further points near the edges by about 4 meV. The crystal's lattice planes lie up to 10.2 Å apart, so each k-point near a band edge was put on a line of 12 across the zone, at right angles to those planes. As a check, the sums were repeated with lines of half as many, and with a Fourier series that is smoother from one line to the next, and on a coarser mesh of the interpolated bands, each time with other random shifts. That changes the given tables of Seebeck coefficients and conductivities by 2% or less, with a coefficient's size taken as at least 86 μV/K and at most 500.", "If the real crystal has a gap, even HSE06 may leave it too narrow or closed, since the structure was relaxed without one, which can move the bonds that set it.", "The undoped values hang on the overlap, and the coefficient above all on the assumption that electrons and holes have the same relaxation time. At 300 K the two sets disagree even in its sign, so the bands alone don't settle it.", "The highest power factor is sought among the dopings of 10¹⁷ to 10²¹ per cm³ that give the coefficient the carriers' own sign, and leave the Fermi level within 0.5 eV of the overlap. At 900 K it is still rising at one of those limits.", "The remaining notes are on the crystal's structure and ground state.", "The ground state's bands, in r²SCAN+rVV10, touch or overlap only slightly, and that functional can close a real gap."]}, "run_times": {"this_property": ["r²SCAN single point, 2 runs (10 atoms): 14 s (36 k-points) and 34 s (126 k-points) on 4 vCPUs (Intel Xeon).", "r²SCAN single point with band energies, 3 runs (10 atoms, 72 k-points): from 7 s (bands at 17 k-points) to 66 s (bands at 151 k-points) on 4 vCPUs, summing to 1.8 min.", "r²SCAN+SOC single point with band energies, 11 runs (10 atoms, 60 k-points): from 25 s (bands at 40 k-points) to 2.5 min (bands at 218 k-points) on 16 vCPUs, summing to 16 min.", "BoltzTraP2, band interpolation and Boltzmann transport, 4 runs (10 atoms, 9 bands): from 35 s to 74 s (both of those: 2,022 irreducible k-points) on 4 vCPUs (AMD EPYC), summing to 4.0 min.", "BoltzTraP2, band interpolation and search for valleys (10 atoms, 9 bands, 722 irreducible k-points): 23 s on 4 vCPUs (AMD EPYC).", "Together these used 4.8 vCPU-hours."]}}